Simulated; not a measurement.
{"formula": "Zr3Au2", "space_group": "P4/mmm", "property": "Mössbauer parameters", "of": {"nucleus": "197Au"}, "method": {"name": "r²SCAN", "program": "dft", "known_error": "Those of linear gold(I) were 11 to 38% too small, and those of square-planar gold(III) up to 1.9 mm/s off, most of all where the measured one is near zero. These runs use the DFT code's usual PAW data, as the ground state did."}, "notes": ["The hyperfine field rests on the calculated magnetic order, leaves out its orbital and dipolar parts, which can be as large, and isn't given as a value. It has hardly been tested at this nucleus, and may be several times off.", "Spin–orbit coupling is left out, which can move the gradients at and beside Au. In our tests it moved some heavy elements' by next to nothing, and Bi's in Bi₂Se₃ by over half.", "The gradients are those of the magnetic state, whose order, uneven filling of the orbitals or slight distortion can give a site a gradient or an asymmetry that the structure's symmetry forbids.", "The line was fitted to shifts from −1.47 to +2.45 mm/s, so one outside that range may be further off."], "caution": "The crystal's structure or ground state is in some doubt; see the notes after the results.", "structure": {"cell": {"a": 3.182, "c": 20.202}, "sites": [["Zr", "1a", 0, 0, 0], ["Zr", "1d", 0.5, 0.5, 0.5], ["Zr", "2g", 0, 0, 0.1945], ["Zr", "2g", 0, 0, 0.3895], ["Au", "2h", 0.5, 0.5, 0.0978], ["Au", "2h", 0.5, 0.5, 0.2931]], "relaxed_in": "r²SCAN", "starting_structure": "a calculated one from the Alexandria database"}, "values": {"sites": {"Au1": {"isomer_shift_mm_per_s": null, "quadrupole_splitting_mm_per_s": -2.22, "Vzz_1e21_V_per_m2": -20.9, "asymmetry": 0, "Vzz_axis": "along c", "contact_hyperfine_field_T": null}, "Au2": {"isomer_shift_mm_per_s": null, "quadrupole_splitting_mm_per_s": -2.02, "Vzz_1e21_V_per_m2": -19.1, "asymmetry": 0, "Vzz_axis": "along c", "contact_hyperfine_field_T": null}}}, "ground_state": {"method": "r²SCAN", "program": "dft", "energy_above_hull_meV_per_atom": 78, "magnetic_order": "ferrimagnetic", "kind_of_order_is_decided_in_this_method": false}, "notes_on_the_results": {"notes": ["The parameters are for atoms at rest. Velocities are for the γ ray of 77.3 keV. The splitting has the sign of eQVzz, for the ground level's tabulated quadrupole moment Q of +547 mb (Stone, IAEA, INDC(NDS)-0833, 2021). A site's number counts its element's sites in the structure's order.", "At Au1 the isomer shift comes out as +5.03 mm/s.", "At Au1 the calculation gives a contact hyperfine field of −0.8 T, counted as positive along the crystal's net spin moment.", "At Au2 the isomer shift comes out as +5.20 mm/s.", "At Au2 the calculation gives a contact hyperfine field of −16.3 T, counted as positive along the crystal's net spin moment.", "By Löwdin's projections in the DFT code, Au1's d orbitals hold 9.54 electrons, and dxy + dx²−y² − (dxz + dyz)/2 − dz² is +0.05, with z along the axis of Vzz; Au2's d orbitals hold 9.56 electrons, and dxy + dx²−y² − (dxz + dyz)/2 − dz² is +0.03, with z along the axis of Vzz. These counts move charge from anions to cations, so they compare only between sites with like neighbours, and to about 0.03 electron. A positive imbalance makes Vzz more positive, but uneven p orbitals, which aren't counted, often outweigh it.", "The isomer shift is against a source in Pt, from the density at the nucleus by a straight line that is fitted to the measured shifts of 12 sites. It misses those by nearly a fifth of their range, so the shift isn't given as a value.", "The remaining notes are on the crystal's structure and ground state.", "DFT often gives a metal weak moments that the real one lacks, so this one's may not be real."]}, "run_times": {"this_property": ["r²SCAN single point with electric field gradients (10 atoms, 1,944 k-points, spin-polarised): 3.3 min on 16 vCPUs (Intel Xeon).", "r²SCAN single point with electric field gradients on a coarser k-mesh as a check (10 atoms, 900 k-points, spin-polarised): 4.3 min on 4 vCPUs (Intel Xeon).", "r²SCAN single point (10 atoms, 484 k-points, spin-polarised): 2.1 min on 16 vCPUs (AMD EPYC).", "Together these used 1.7 vCPU-hours."]}}